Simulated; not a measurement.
{"formula": "K3ScSi2O7", "space_group": "P6_3/mmc", "property": "Seebeck coefficient against doping and temperature", "of": {"carriers": "electrons"}, "method": {"name": "Boltzmann equation at a constant relaxation time, on HSE06's bands with spin–orbit coupling, as our own script fitted them to its levels and r²SCAN's", "program": "The DFT code and BoltzTraP2 26.3.1", "known_error": "In our only tests with gaps over 1 eV in r²SCAN, on three oxides and TiCoSb, whose gaps reach 2.2 eV, it fell short of all 14 measured coefficients, typically by a third. Our checks add no k-points between the lines that a note describes, so a value can occasionally be off by several times what they show, above all where many bands cross near an edge, as in a supercell."}, "notes": ["Each mass is that of one parabolic band with as many electrons and the same conductivity or Seebeck coefficient.", "The values without an axis are for grains of all orientations side by side.", "While one sign of carrier conducts, the coefficient depends on how the relaxation time changes with energy, and not on its length. The second set of values has scattering in proportion to the density of states, which in doped crystals missed measurements by more, nearly always falling short, and sometimes had the wrong sign.", "The highest power factor is sought among the dopings of 10¹⁷ to 10²¹ per cm³ that give the coefficient the carriers' own sign, and leave the Fermi level within 0.5 eV of the gap.", "Doping only moves the Fermi level in the static crystal's bands, which is crude at 10²¹ per cm³. Phonon drag and polarons are left out, and whether the crystal can be so doped or so heated isn't calculated.", "The remaining notes are on the crystal's structure and ground state.", "The gap in r²SCAN is typically 20 to 30% too narrow, by our tests."], "structure": {"cell": {"a": 5.617, "c": 13.713}, "sites": [["K", "2b", 0, 0, 0.25], ["K", "4f", "1/3", "2/3", 0.5914], ["Sc", "2a", 0, 0, 0], ["Si", "4f", "1/3", "2/3", 0.1292], ["O", "2c", "1/3", "2/3", 0.25], ["O", "12k", 0.175, 0.35, 0.0922]], "relaxed_in": "r²SCAN", "starting_structure": "a measured one from the Crystallography Open Database"}, "values": {"net_doping_per_cm3": [1e+18, 1e+19, 1e+20, 1e+21], "seebeck_coefficient_microvolt_per_K": {"300 K": [-430, -237, -84, null], "600 K": [-523, -326, -148, -35], "900 K": [-577, -380, -192, -52]}, "seebeck_coefficient_with_scattering_by_density_of_states_microvolt_per_K": {"300 K": [-384, -193, -54, null], "600 K": [-472, -277, -106, -2], "900 K": [-524, -327, -144, -8]}, "seebeck_coefficient_by_axis_microvolt_per_K": {"a": {"300 K": [-430, -237, -84, null], "600 K": [-523, -327, -148, -41], "900 K": [-578, -381, -194, -60]}, "c": {"300 K": [-429, -237, null, null], "600 K": [-522, -326, -147, null], "900 K": [-575, -377, -189, null]}}, "conductivity_over_relaxation_time_1e18_per_ohm_m_s": {"300 K": [0.045, 0.45, 4.2, null], "600 K": [0.043, 0.43, 4.1, 32], "900 K": [0.041, 0.41, 4.0, 30]}, "conductivity_over_relaxation_time_by_axis_1e18_per_ohm_m_s": {"a": {"300 K": [0.043, 0.42, 4.0, null], "600 K": [0.041, 0.41, 3.9, 32], "900 K": [0.039, 0.39, 3.8, 31]}, "c": {"300 K": [0.049, 0.49, 4.6, null], "600 K": [0.047, 0.47, 4.5, null], "900 K": [0.045, 0.45, 4.3, null]}}, "fermi_level_above_the_conduction_band_bottom_eV": {"300 K": [-0.06, 0.0, 0.12, null], "600 K": [-0.19, -0.06, 0.1, 0.49], "900 K": [-0.33, -0.15, 0.07, 0.48]}, "conductivity_mass_in_electron_masses": {"300 K": [0.63, 0.63, 0.67, null], "600 K": [0.66, 0.66, 0.68, 0.89], "900 K": [0.69, 0.69, 0.71, 0.93]}, "seebeck_mass_in_electron_masses": {"300 K": [0.61, 0.61, 0.63, null], "600 K": [0.63, 0.63, 0.64, 0.59], "900 K": [0.64, 0.64, 0.64, 0.59]}, "highest_power_factor_over_relaxation_time_1e10_W_per_m_K2_s": {"300 K": 3.2, "600 K": 9.1, "900 K": 16}, "doping_at_that_power_factor_per_cm3": {"300 K": 4e+19, "600 K": 1e+20, "900 K": 2e+20}, "seebeck_coefficient_at_that_power_factor_microvolt_per_K": {"300 K": -131, "600 K": -130, "900 K": -145}, "gap_of_these_bands_eV": 5.25}, "ground_state": {"method": "r²SCAN", "program": "dft", "energy_above_hull_meV_per_atom": 0, "magnetic_order": "none"}, "notes_on_the_results": {"notes": ["The bands are r²SCAN's, corrected by a fit to HSE06's own levels at 36 k-points. Near the edges the fit misses a point that is left out of it by about 7 meV, on average.", "The bands have a gap of 5.25 eV, against a gap of 4.20 eV in r²SCAN with spin–orbit coupling.", "The sums count the calculated bands' states within 1.2 eV of the band edges, with BoltzTraP2's limit on the Fermi function's argument (fd._FD_XMAX) set to 60. For the second set, our script finds the mean squared velocity at each energy in bins of 0.005 meV, on up to eight randomly shifted k-meshes.", "BoltzTraP2 interpolated the bands from 91 k-points that symmetry leaves distinct, and misses further points near the edges by about 2 meV. The crystal's lattice planes lie up to 13.7 Å apart, so each k-point near a band edge was put on a line of 12 across the zone, at right angles to those planes. As a check, the sums were repeated with lines of half as many, and with a Fourier series that is smoother from one line to the next, each time with other random shifts. That changes the given tables of Seebeck coefficients and conductivities by 4% or less, with a coefficient's size taken as at least 86 μV/K and at most 500. Any that it changes by over 5%, or doesn't give, is null, as is an axis's coefficient wherever its conductivity is. So is any mass or power factor that rests on one, or itself changes by over 10%, or whose best doping isn't settled.", "A Seebeck coefficient is also null where the Fermi level would lie over 0.5 eV beyond the gap, which wasn't calculated."]}, "run_times": {"this_property": ["r²SCAN+SOC single point with band energies, 4 runs (26 atoms, 32 k-points): from 8 s (bands at 6 k-points) to 51 s (bands at 37 k-points) on 16 vCPUs, summing to 1.7 min.", "Gaussian-process model of a hybrid's correction to the bands, 3 runs: 1 s each on 4 vCPUs (AMD EPYC), summing to 3 s.", "HSE06+SOC single point with band energies, 5 runs (26 atoms, 18 k-points, bands at 6 k-points, light settings): 2.3 to 3.3 min each on 32 vCPUs (Intel Xeon), summing to 13 min.", "r²SCAN+SOC single point with band energies (26 atoms, 32 k-points, bands at 65 k-points): 55 s on 16 vCPUs (Intel Xeon).", "BoltzTraP2, band interpolation and Boltzmann transport, 3 runs (26 atoms, 14 bands): from 20 s to 26 s (both of those: 91 irreducible k-points) on 4 vCPUs (AMD EPYC), summing to 68 s.", "Together these used 7.9 vCPU-hours."]}}